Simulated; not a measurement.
{"formula": "TlZnP3O9", "space_group": "Pbcm", "property": "effective masses", "method": {"name": "r²SCAN without spin–orbit coupling or phonons, as the bare bands' conductivity masses, averaged over each edge's carriers at 300 K", "program": "The DFT code and BoltzTraP2 26.3.1"}, "notes": ["A carrier's mass is the harmonic mean over directions.", "The distance to the next band is the least at one k-point, among the states within 0.1 eV of the edge.", "Spin–orbit coupling on its heavy atoms can change the masses markedly.", "Coordinates of k are in the reciprocal axes of the conventional cell.", "The remaining notes are on the crystal's structure and ground state.", "The gap in r²SCAN is typically 20 to 30% too narrow, by our tests.", "With spin–orbit coupling a gap in r²SCAN is usually too narrow, so it needn't be nearer the real one than the gap without."], "caution": "Some of these results are doubtful; see the notes after them.", "structure": {"cell": {"a": 5.116, "b": 11.915, "c": 13.086}, "sites": [["Tl", "4d", 0.0399, 0.1234, 0.25], ["Zn", "4a", 0, 0, 0], ["P", "4c", 0.7476, 0.25, 0], ["P", "8e", 0.489, 0.0841, 0.6352], ["O", "4d", 0.4343, 0.8825, 0.25], ["O", "8e", 0.1037, 0.6562, 0.0475], ["O", "8e", 0.203, 0.0618, 0.629], ["O", "8e", 0.3258, 0.4958, 0.5986], ["O", "8e", 0.4526, 0.703, 0.5832]], "relaxed_in": "r²SCAN", "starting_structure": "a measured one from the Crystallography Open Database"}, "values": {"electron_mass_mₑ": 1.0, "electron_masses_by_direction_mₑ": {"along a": 0.53, "along b": 1.3, "along c": 3.3}, "electron_density_of_states_mass_mₑ": 1.2, "effective_density_of_conduction_states_at_300_K_per_cm3": 3.4e+19, "conduction_bottom_at": "zone-boundary point k = (0.5, 0, 0)", "distance_to_the_next_conduction_band_eV": 0.0, "hole_mass_mₑ": 6.5, "hole_masses_by_direction_mₑ": {"along a": 5.8, "along b": 6.1, "along c": 8.1}, "hole_density_of_states_mass_mₑ": 8.0, "effective_density_of_valence_states_at_300_K_per_cm3": 5.6e+20, "valence_top_at": "near k = (0.35, 0, 0)", "distance_to_the_next_valence_band_eV": 0.0}, "ground_state": {"method": "r²SCAN", "program": "dft", "energy_above_hull_meV_per_atom": 0, "magnetic_order": "none"}, "notes_on_the_results": {"notes": ["HSE06 puts the valence top at zone-boundary point k = (0.5, 0, 0), so the holes' masses may differ from these.", "The remaining notes are on the crystal's structure and ground state.", "The ground state's band edges weren't searched for again with spin–orbit coupling, so its gap with that may be too wide."], "on_the_method": {"known_error": "We have no test on bands as narrow as its holes', whose masses depend strongly on the functional, and whose real carriers often hop as small polarons."}}, "run_times": {"this_property": ["r²SCAN single point with band energies, 6 runs (56 atoms, 12 k-points): from 18 s (bands at 20 k-points) to 3.2 min (bands at 320 k-points) on 16 vCPUs (AMD EPYC), summing to 9.6 min.", "r²SCAN single point with band energies (56 atoms, 12 k-points, bands at 1 k-point): 30 s on 4 vCPUs (AMD EPYC).", "BoltzTraP2, band interpolation and Boltzmann transport (56 atoms, 16 bands, 321 irreducible k-points): 9 s on 4 vCPUs (AMD EPYC).", "Together these used 2.6 vCPU-hours."]}}